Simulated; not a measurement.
{"formula": "Ra2EuTeO6", "space_group": "Fm-3m", "property": "band gap", "method": {"name": "HSE06, without phonons or spin–orbit coupling", "program": "our DFT code", "known_error": "In our tests on three rock-salt chalcogenides of divalent europium, HSE06's gap was 1 to 1.5 eV narrower than the measured one, and we have no test on its other compounds."}, "notes": ["The least direct gap is taken within one spin.", "With divalent europium this gap depends on the code: VASP's is usually about 0.3 eV narrower than our DFT code's.", "HSE06 with spin–orbit coupling isn't set up here for magnets.", "Spin–orbit coupling, which is left out, may change this gap.", "The remaining notes are on the crystal's structure and ground state.", "Nearly all the compounds of Ra from which the hull is built are copies of like elements' compounds, so a missing competing phase is likelier than usual.", "r²SCAN can make the volume of a compound of divalent Eu 5% too small.", "r²SCAN can choose the wrong magnetic order in a metal."], "caution": "The crystal's structure or ground state is in some doubt; see the notes after the results.", "values": {"band_gap_eV": 0.85, "gap_type": "indirect", "valence_top_at": "L", "conduction_bottom_at": "Γ", "least_direct_gap_eV": 0.9, "least_direct_gap_at": "Γ", "band_gap_with_spin_orbit_eV": null}, "structure": {"cell": {"a": 8.69}, "sites": [["Ra", "8c", 0.25, 0.25, 0.25], ["Eu", "4a", 0, 0, 0], ["Te", "4b", 0.5, 0.5, 0.5], ["O", "24e", 0.2739, 0, 0]], "relaxed_in": "r²SCAN", "starting_structure": "a guess, made by putting other elements into another crystal's structure, with its cell estimated from like compounds, by learned potentials and a fit to DFT's volumes"}, "ground_state": {"method": "r²SCAN", "program": "our DFT code", "energy_above_hull_meV_per_atom": 0, "band_gap_eV": 0.0, "band_gap_with_spin_orbit_eV": 0.0, "magnetic_order": "ferromagnetic", "kind_of_order_is_decided_in_this_method": false}, "notes_on_the_results": {"notes": ["Both edges belong to the majority spin.", "The structure was relaxed as a metal's, since r²SCAN leaves it no gap.", "The remaining notes are on the crystal's structure and ground state.", "The crystal's relaxation began in space group R-3 with 10 atoms in the primitive cell, and ended within 0.03 Å of the higher symmetry of space group Fm-3m.", "The magnetic order is undecided, since the lowest states are too close to rank with confidence.", "r²SCAN puts europium's filled 4f states too high, which often closes a gap, and then makes its magnetic order unreliable. In that functional the crystal's electrons nearly fill whole bands, so the real one may well be a semiconductor.", "Spin–orbit coupling takes the ground state's density of states at the Fermi level from 0.10 to 0.00 per eV per atom."]}, "run_times": {"this_property": ["Our DFT code, HSE06 single point with band energies, 2 runs (10 atoms, 98 k-points, bands at 3 k-points, spin-polarised): 47 to 51 s each on 32 vCPUs (Intel Xeon).", "Our DFT code, PBEsol+U single point (10 atoms, 16 k-points, spin-polarised): 12 s on 4 vCPUs (Intel Xeon).", "Our DFT code, HSE06 single point (10 atoms, 98 k-points, spin-polarised): 30 s on 16 vCPUs (Intel Xeon).", "Together these used 61 vCPU-minutes."]}}